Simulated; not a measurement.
{"formula": "AlGeP", "space_group": "P3m1", "property": "surface energy and band edges", "of": {"face": "(1 0 -1 1)", "terminations": ["half a plane of P, with Al at 0.79 Å beneath it as cut", "half a plane of P, with Ge at 0.31 Å beneath it as cut"]}, "method": {"name": "r²SCAN on a slab, with HSE06 for the band edges that are marked so", "program": "dft", "known_error": "We haven't tested such a face's values against measurement."}, "notes": ["The surface stress is rough: in our test on one face of a metal, it went from 0.8 to 1.9 N/m with the mesh and the thickness.", "The cut leaves half of one plane on each side, and a face that ends in a whole plane can have very different values.", "The cut breaks 7.5 Al–P (2.36 to 2.40 Å) and 5.0 Ge–Ge (2.42 Å) bonds per nm², for the two new faces together.", "The slab's two sides differ, so its energy and stress are their means, and any pair of numbers is in the order of the terminations.", "The slab is bare and stoichiometric. A learned potential (PET-OMat) chose its cut and starting positions, from which r²SCAN relaxed it, with its middle held. A reconstruction may have been missed."], "caution": "Some of these results are doubtful; see the notes after them.", "values": {"mean_surface_energy_J_per_m2": 1.37, "ionisation_energy_eV": null, "electron_affinity_eV": null, "mean_tensile_surface_stress_averaged_over_directions_N_per_m": 1.1, "outer_atoms_move_out_from_slab_middle_A": [{"P": 0.11}, {"P": -0.26}]}, "structure": {"cell": {"a": 3.92, "c": 9.641}, "sites": [["Al", "1a", 0, 0, 0], ["Al", "1b", "1/3", "2/3", 0.3268], ["Ge", "1a", 0, 0, 0.7411], ["Ge", "1c", "2/3", "1/3", 0.6521], ["P", "1b", "1/3", "2/3", 0.0816], ["P", "1c", "2/3", "1/3", 0.4067]], "relaxed_in": "r²SCAN", "starting_structure": "a calculated one from the Alexandria database", "slab": {"atoms": 84, "thickness_A": 22.4, "surface_cell": {"a": 7.84, "b": 10.41, "gamma": 79.1}}}, "ground_state": {"method": "r²SCAN", "program": "dft", "energy_above_hull_meV_per_atom": 63, "magnetic_order": "none"}, "notes_on_the_results": {"notes": ["Once relaxed, the slab seems to have an electric field inside, which tilts its levels from one face to the other. So its levels are unreliable, and aren't given as values.", "Relaxing forms new P–P bonds of 2.30 Å.", "It moves Al atoms by up to 1.2 Å, so the values are of a face that has rearranged, and may no longer end as it was cut.", "The slab has no gap, because its faces have states of their own or charge passes between them. Moments or a larger reconstruction could open a gap and lower the energy.", "Another cut of this face gives 1.35 J/m², as the mean of its two sides.", "Another cut of this face, which the learned potential puts about as low or lower, wasn't calculated to the end or failed a check.", "The remaining notes are on the crystal's structure and ground state.", "At its size, the gap in r²SCAN is typically 20 to 40% too narrow, by our tests, and can be under half the real one."]}, "run_times": {"this_property": ["The learned potential PET-OMat, first guess at the structure, which DFT may not use (6 atoms): 6 s on 4 vCPUs (AMD EPYC).", "The learned potential PET-OMat, screening and relaxations of candidate slabs, 6 runs (at most 128 atoms): from 29 s (1 face) to 4.8 min (14 faces) on 16 vCPUs, summing to 9.7 min.", "r²SCAN relaxation in a fixed cell, 8 runs (cell with vacuum): from 23 s (36 atoms, 6 k-points, 6 steps) to 4.7 min (84 atoms, 20 k-points, 8 steps) on 16 vCPUs (AMD EPYC), summing to 15 min.", "r²SCAN single point, 23 runs: from 14 s (18 atoms, 196 k-points, cell with vacuum) to 4.0 min (84 atoms, 42 k-points, cell with vacuum) on 16 vCPUs (AMD EPYC), summing to 34 min.", "r²SCAN single point, 8 runs: from 6 s (6 atoms, 108 k-points) to 63 s (6 atoms, 1,764 k-points) on 4 vCPUs (AMD EPYC), summing to 2.6 min.", "r²SCAN single point (6 atoms, 270 k-points): 20 s on 4 vCPUs (Intel Xeon 6975P-C).", "r²SCAN single point with band energies, 2 runs (bands at 17 k-points, cell with vacuum): 65 s (54 atoms, 15 k-points) and 4.6 min (84 atoms, 42 k-points) on 16 vCPUs (AMD EPYC).", "r²SCAN single point with band energies, 2 runs (6 atoms, bands at 1 k-point): 5 s (81 k-points) and 6 s (144 k-points) on 4 vCPUs (AMD EPYC).", "HSE06 single point, 4 runs: from 9 s (6 atoms, 144 k-points) to 3.1 min (60 atoms, 6 k-points, cell with vacuum) on 16 vCPUs (AMD EPYC), summing to 7.5 min.", "Together these used 20 vCPU-hours.", "These runs were for 8 cuts of its faces together."]}}